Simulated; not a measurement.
{"formula": "TiPtZn2", "space_group": "P2_1/m", "property": "Bader charges", "method": {"name": "r²SCAN, with Bader's analysis of the density", "program": "our DFT code", "known_error": "In our tests on over 100 crystals, our DFT code's and VASP's mean charges of an element differed by 0.01 e in the median, and by about 0.3 e at most, in perchlorates, where our DFT code's match a calculation with all the electrons."}, "notes": ["A Bader charge is not an oxidation state: in a salt it's usually smaller, and in an alloy it also counts how the atoms share the space.", "Our own script averages the atoms' charges, and gives any maximum of the density on a bond between two like atoms of a non-metal or metalloid to those atoms.", "Electrons between the atoms, as in an electride, count as an atom's unless the density has a maximum there.", "The values leave out spin–orbit coupling."], "caution": "The crystal's structure or ground state is in some doubt; see the notes after the results.", "values": {"mean_charges_e": {"Ti": 1.5, "Pt": -1.56, "Zn": 0.03}, "mean_basin_volumes_Å3": {"Ti": 10.0, "Pt": 22.3, "Zn": 13.4}}, "structure": {"cell": {"a": 5.51, "b": 4.261, "c": 5.727, "beta": 118.28}, "sites": [["Ti", "2e", 0.1938, 0.25, 0.3966], ["Pt", "2e", 0.6578, 0.25, 0.3149], ["Zn", "2e", 0.1729, 0.25, 0.8678], ["Zn", "2e", 0.6896, 0.25, 0.8586]], "relaxed_in": "r²SCAN", "starting_structure": "a calculated one from the Alexandria database"}, "ground_state": {"method": "r²SCAN", "program": "our DFT code", "energy_above_hull_meV_per_atom": 22, "magnetic_order": "none"}, "notes_on_the_results": {"notes": ["The remaining notes are on the crystal's structure and ground state.", "Another structure of this formula, one from OQMD in space group F-43m, lies 12 meV per atom below the crystal."]}, "run_times": {"this_property": ["Our DFT code, r²SCAN single point with Bader charges (8 atoms, 800 k-points): 20 s on 16 vCPUs (Intel Xeon)."]}}